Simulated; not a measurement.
{"formula": "Pt2Ag3Zn4", "space_group": "C2/m", "property": "relaxed structure and formation energy", "method": {"name": "r²SCAN", "program": "our DFT code", "known_error": "On alloys and other crystals with few anions or none in our tests, it missed measured formation enthalpies by 0.05 eV per atom and volumes by 1.5% on average. Its competing phases and elements may have used any of our builds. Put on one zero, their energies agreed within 0.13 meV per atom in nine of ten, but about one magnetic run in fifty ended in another state."}, "notes": ["A learned potential took the relaxation's first steps, and DFT finished it. No distortion of lower symmetry was looked for, except any that an order of spins or orbitals brings, so the crystal may be unstable against one.", "The values with spin–orbit coupling rest on a further run, with no atom moved. All the others leave it out. In our tests on six compounds, our DFT code and VASP differed by 0.01 eV per atom on average in the coupling's effect on the formation energy.", "The hull is built from a list of measured and predicted phases of these elements, in the same method. Most of those were relaxed by a learned potential and then loosely by DFT, which in a few left the potential's cell as it was.", "In our tests the cohesive energies of 22 transition metals missed by 0.4 eV per atom on average, and a compound carries its elements' errors in proportion.", "The states at the Fermi level are averaged over about 0.1 eV.", "A label such as Ag1 counts that element's sites, in the structure's order.", "The formation energy is relative to fcc Pt, fcc Ag and hcp Zn.", "Our list of phases has no other structure of this formula, so none was compared."], "values": {"formation_energy_eV_per_atom": -0.278, "energy_above_hull_meV_per_atom": 63, "cohesive_energy_eV_per_atom": 3.15, "band_gap_eV": 0.0, "states_at_fermi_level_per_eV_per_atom": 0.24, "unenhanced_sommerfeld_coefficient_mJ_per_K2_per_mol_of_atoms": 0.56, "density_g_per_cm3": 11.93, "volume_Å3_per_atom": 15.08, "magnetic_order": "none", "formation_energy_with_spin_orbit_eV_per_atom": -0.261, "band_gap_with_spin_orbit_eV": 0.0, "states_at_fermi_level_with_spin_orbit_per_eV_per_atom": 0.24, "dimensions_of_bonding": 3, "is_polar": false, "nearest_neighbours_Å": {"Pt–Zn": 2.67, "Ag–Zn": 2.68}, "neighbours": {"Pt": "7 Zn at 2.67 to 2.74 Å and 5 Ag (2 at 2.88, 2 at 2.93 and 1 at 2.97 Å) [cuboctahedron]", "Ag1": "8 Zn (6 at 2.69 and 2 at 2.71 Å) and 4 Pt at 2.88 Å [cuboctahedron]", "Ag2": "6 Zn (4 at 2.68 and 2 at 3.02 Å), 3 Ag (1 at 2.75 and 2 at 2.79 Å) and 3 Pt (2 at 2.93 and 1 at 2.97 Å) [cuboctahedron]", "Zn1": "6 Ag (3 at 2.68, 1 at 2.71 and 2 at 3.02 Å), 3 Pt (2 at 2.69 and 1 at 2.74 Å) and 3 Zn at 2.91 Å", "Zn2": "4 Pt (3 at 2.67 and 1 at 2.68 Å), 4 Ag (1 at 2.68 and 3 at 2.69 Å) and 4 Zn at 2.91 Å [cuboctahedron]"}, "lowest_mixture_of_other_formulas": [{"formula": "PtZn2", "space_group": "Cmcm", "share_of_atoms": 0.667, "formation_energy_eV_per_atom": -0.512, "structure_is_from": "Alexandria"}, {"formula": "Ag", "share_of_atoms": 0.333}], "energy_above_that_mixture_meV_per_atom": 63}, "structure": {"cell": {"a": 8.088, "b": 4.087, "c": 8.327, "beta": 99.52}, "sites": [["Pt", "4i", 0.3359, 0, 0.7883], ["Ag", "2a", 0, 0, 0], ["Ag", "4i", 0.3335, 0, 0.4315], ["Zn", "4i", 0.0016, 0, 0.3258], ["Zn", "4i", 0.3327, 0, 0.1094]], "relaxed_in": "r²SCAN", "before_relaxation": {"source": "a calculated one from the Alexandria database", "space_group": "C2/m", "cell": {"a": 8.269, "b": 4.101, "c": 8.447, "beta": 100.92}, "sites": [["Pt", "4i", 0.3346, 0, 0.789], ["Ag", "2a", 0, 0, 0], ["Ag", "4i", 0.3332, 0, 0.4328], ["Zn", "4i", 0.0019, 0, 0.3263], ["Zn", "4i", 0.3336, 0, 0.1102]]}}, "notes_on_the_results": {"notes": ["No lower state came from starting with parallel spins."]}, "run_times": {"relaxation_and_ground_state": ["The learned potential PET-MAD, first guess at the structure, which DFT may not use (9 atoms): 10 s on 4 vCPUs (AMD EPYC).", "Our DFT code, r²SCAN single point, 2 runs (9 atoms): 10 s (288 k-points, light settings) and 13 s (72 k-points, spin-polarised) on 4 vCPUs (AMD EPYC).", "Our DFT code, r²SCAN single point, 3 runs (9 atoms): from 8 s (288 k-points, spin-polarised, light settings) to 11 s (648 k-points) on 16 vCPUs (AMD EPYC), summing to 28 s.", "Our DFT code, r²SCAN relaxation, 2 runs (9 atoms): 14 s (300 k-points, 6 steps) and 15 s (648 k-points, 5 steps) on 16 vCPUs (AMD EPYC).", "Our DFT code, r²SCAN single point with band energies (9 atoms, 320 k-points, bands at 414 k-points): 17 s on 16 vCPUs (AMD EPYC).", "Our DFT code, r²SCAN single point with density of states (9 atoms, 147 k-points, 1,176-point k-mesh for the density of states): 10 s on 16 vCPUs (AMD EPYC).", "Our DFT code, r²SCAN+SOC single point with density of states (9 atoms, 147 k-points, 1,176-point k-mesh for the density of states): 37 s on 16 vCPUs (AMD EPYC).", "Together these used 34 vCPU-minutes."]}}